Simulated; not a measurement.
{"material": "amorphous SiO₂/largely crystalline HfO₂ with an oxide layer of 75% Ho and 25% Gd", "family": "dipole layers between amorphous silica and largely crystalline hafnia", "design": {"dopant": "Ho", "codopant": "Gd", "share": 25}, "added_cations_1e14_per_cm2": {"Gd": 1.81, "Ho": 5.44}, "method": "Learned potentials made this structure. NEP89 quenched the two films, and PET-MAD relaxed them, and then, with every mass set to 25 u, melted the middle of the stack at 5000 K, held it at 3200 K for 4.5 ps, cooled it to 1400 K in 9 ps and then to 100 K, and relaxed it. r²SCAN in VASP at 420 eV (PAW, Γ point, dipole correction) then relaxed it for up to 12 steps, towards 0.12 eV/Å. Atoms tagged 0 stayed where the potentials put them, and those tagged 2 moved as one body. A threshold shift is the vacuum step of a blank, which is the same stack with a layer of HfO₂, less this stack's. The learned potential is poor for open 4f shells, so it melted Y in place of Gd, and only the DFT relaxation tells the two apart. There Gd is trivalent, with its 4f electrons held in the core, so their levels are left out of the gap. The learned potential is poor for open 4f shells, so it melted Y in place of Ho, and only the DFT relaxation tells the two apart. There Ho is trivalent, with its 4f electrons held in the core, so their levels are left out of the gap. Our DFT code has no PAW file of Eu, Gd or Yb with 4f in the core, so VASP calculated these cells. The undoped ones are our DFT code's.", "check_against_measurements": "This method missed its check: for six elements, differences between mean shifts were 0.32 V off, where 0.25 was allowed and predicting no change gives 0.44. That supports a large change's direction, and not its size. The other quantities are unchecked. Measured with Gd alone, in other stacks: about −0.35 V from a cap of unknown dose, though +0.11 V without the gate's silicon overlayer (Caraveo-Frescas et al., Applied Physics Letters, 2012). No measured shift was compared for Ho.", "limits": "There is no silicon channel, gate metal or fixed charge, and the layer was put at the interface by hand. The potentials have no explicit long-range electrostatics. PET-MAD's energies favour large dipoles more than r²SCAN's do, so it probably exaggerates differences between layers. The slab's free faces can set its gap. The melt's height is fixed by an assumed volume for each oxide, which the added thickness mostly repeats.", "note": "This is one small glass. Its step scatters from glass to glass by 0.6 to 1.2 V, depending on the layer, so only the mean of many is a prediction. A state's shares are of its weight inside VASP's PAW spheres, and another division would give other shares.", "caution": "Some of these results are doubtful; see the notes after them.", "zero_of_the_shifts": "The blank only adds HfO₂ to HfO₂, which should shift nothing, yet its vacuum step lies 0.26 ± 0.05 V from that of the stack with no layer, for an unknown cause. So the zero of these shifts is unsure by about that much, and those from the blank were mostly more negative than the measured ones. This layer's mean shift is negative from the blank and positive from the stack with no layer, so the calculation doesn't show which way it moves a threshold.", "threshold_shift_of_all_cells_V": {"mean": -0.245, "standard_error": 0.076, "cells": 127, "mean_from_the_stack_with_no_layer": 0.015}, "r2SCAN": {"vacuum_step_hafnia_less_silica_eV": -1.006, "slab_gap_eV": 3.356, "highest_filled_state_shares": {"Si": 0.0, "O": 0.91, "Hf": 0.01, "Ho": 0.03, "Gd": 0.04}, "lowest_empty_state_shares": {"Si": 0.0, "O": 0.16, "Hf": 0.84, "Ho": 0.0, "Gd": 0.0}, "threshold_shift_V": -0.155, "largest_force_left_eV_per_angstrom": 0.51, "dopants": {"Gd": {"effective_coordination_number": 5.19, "oxygen_bond_angstrom": 2.303, "share_of_its_oxygens_on_Si": 0.3, "share_of_its_oxygens_on_Hf": 0.6}, "Ho": {"effective_coordination_number": 4.92, "oxygen_bond_angstrom": 2.241, "share_of_its_oxygens_on_Si": 0.52, "share_of_its_oxygens_on_Hf": 0.44}}, "Si_O_Si_bridges": 39, "oxygens_on_one_Si": 18, "O_O_bonds": 0}, "structure_from_the_learned_potentials": {"cell_angstrom": [10.5, 10.5, 30.0], "elements": "Si Si O O Si O Si O Si Si O O O O O O Si O O Si O O Si O O O O O Si O O O O Si O O Si Si O O Si O Si Si O O Si Si O O O O O O Si O O O O O O O Si O O Si O Si Si O O Si O O O O O O Hf O Hf O O O Hf O O O O O O O Hf O O Hf O O O Hf O Hf Hf Hf Hf O Hf O Hf Hf O Hf O O O O O Hf O O Hf Hf O O Hf Hf O O O O O O O O O Hf Hf O O O Hf O Hf Hf Ho Ho O Ho Ho O O O Ho O O O O O O Gd Ho O Gd O", "tags": "01010000111000011101111001001111111001100001110001010110001110011110111022211112211121111122122211112122122121122121211221212111121112221121111211111111111111111111", "positions_angstrom": [[4.026, 0.804, 6.433], [0.238, 1.267, 16.681], [7.85, 9.579, 5.587], [4.125, 7.368, 14.038], [6.425, 9.243, 6.345], [7.815, 1.216, 8.801], [9.622, 6.257, 6.262], [5.628, 2.714, 9.081], [4.697, 0.228, 12.657], [2.204, 1.318, 11.023], [1.618, 6.27, 9.442], [0.784, 2.546, 5.742], [5.471, 4.987, 5.794], [0.204, 5.222, 5.562], [9.85, 6.064, 7.881], [7.772, 8.086, 12.237], [7.222, 2.588, 9.383], [1.844, 10.373, 10.191], [6.724, 6.075, 7.854], [7.098, 5.384, 9.223], [10.335, 4.42, 9.97], [3.338, 4.531, 10.53], [7.707, 6.5, 11.919], [9.876, 7.841, 5.916], [8.093, 5.905, 5.753], [5.984, 0.798, 11.831], [2.8, 4.302, 5.682], [1.184, 4.244, 7.755], [3.413, 8.14, 12.827], [7.839, 6.311, 10.303], [3.222, 6.955, 11.633], [2.528, 2.042, 9.596], [6.181, 4.384, 17.914], [4.594, 4.052, 9.44], [5.689, 5.109, 9.982], [3.598, 0.368, 7.967], [8.024, 10.09, 8.711], [2.348, 5.838, 10.817], [4.999, 0.362, 14.224], [4.524, 2.376, 6.277], [1.084, 0.961, 6.046], [5.212, 10.276, 5.961], [9.383, 9.387, 6.157], [8.992, 9.003, 11.62], [7.668, 2.653, 10.98], [9.987, 3.971, 13.962], [1.238, 4.073, 6.143], [2.177, 0.593, 8.756], [4.113, 4.438, 7.934], [7.11, 9.889, 16.172], [6.049, 7.687, 5.946], [1.174, 5.54, 11.974], [2.629, 0.649, 5.565], [8.44, 9.504, 10.164], [8.153, 6.496, 19.203], [6.734, 9.429, 7.947], [9.28, 9.691, 7.762], [1.032, 0.646, 7.633], [7.836, 3.978, 8.814], [0.928, 1.885, 11.849], [0.428, 6.843, 14.153], [10.432, 10.447, 5.464], [4.257, 4.004, 6.377], [9.447, 10.212, 12.553], [6.639, 1.263, 18.018], [0.064, 6.636, 12.615], [10.292, 7.932, 11.641], [0.467, 5.274, 8.775], [6.549, 2.295, 12.19], [0.804, 2.665, 16.164], [3.278, 1.034, 12.204], [6.55, 6.152, 6.26], [5.506, 9.745, 23.724], [7.972, 8.326, 22.381], [2.956, 9.868, 23.837], [1.305, 2.735, 20.182], [3.952, 2.927, 20.101], [0.119, 1.103, 21.786], [2.565, 2.828, 18.58], [10.479, 9.896, 23.88], [9.808, 1.322, 23.527], [3.024, 8.104, 18.875], [0.232, 8.236, 21.82], [6.677, 10.18, 20.122], [9.574, 4.659, 23.394], [5.693, 3.675, 14.915], [9.33, 2.872, 19.606], [1.387, 6.417, 16.656], [4.13, 10.034, 19.851], [9.277, 6.532, 20.391], [3.067, 6.526, 23.765], [7.996, 4.474, 22.21], [5.295, 1.257, 19.695], [0.571, 2.985, 23.674], [8.44, 6.351, 23.855], [6.727, 9.93, 22.154], [0.794, 8.862, 17.843], [5.464, 4.912, 21.775], [3.837, 1.317, 18.1], [2.576, 6.197, 18.27], [5.535, 1.269, 21.918], [4.874, 8.086, 19.689], [4.211, 8.208, 23.276], [1.9, 2.981, 22.148], [7.558, 9.819, 18.13], [2.723, 8.235, 21.861], [1.612, 9.931, 22.231], [5.958, 8.573, 18.093], [4.262, 1.022, 23.528], [10.37, 1.099, 19.658], [9.217, 9.971, 19.657], [9.633, 8.001, 23.432], [0.38, 6.411, 23.736], [5.472, 8.181, 21.647], [2.801, 4.773, 21.92], [9.377, 1.109, 17.601], [5.788, 1.712, 24.536], [5.205, 4.516, 19.731], [6.565, 2.94, 19.98], [8.658, 2.931, 24.236], [6.937, 6.3, 22.338], [10.368, 4.688, 19.752], [8.046, 0.841, 22.806], [0.287, 4.674, 21.77], [4.33, 4.909, 23.43], [4.948, 4.969, 16.326], [1.214, 6.496, 19.95], [4.128, 6.712, 16.956], [8.574, 7.855, 18.399], [3.487, 2.986, 23.599], [1.292, 9.987, 20.138], [0.436, 0.099, 15.548], [1.27, 1.106, 18.056], [5.559, 6.738, 23.712], [2.741, 1.117, 22.007], [1.694, 6.435, 22.167], [7.753, 3.066, 18.234], [3.682, 4.386, 17.975], [6.019, 4.264, 24.216], [1.201, 4.455, 18.318], [2.704, 9.979, 18.299], [6.713, 6.418, 19.964], [10.478, 8.33, 19.571], [6.848, 2.779, 23.296], [5.299, 8.261, 15.881], [6.537, 1.442, 15.448], [6.652, 5.671, 12.763], [1.456, 8.327, 15.722], [4.606, 4.962, 13.203], [6.363, 6.188, 15.573], [2.085, 8.957, 13.376], [3.271, 4.688, 14.942], [0.784, 0.222, 13.398], [7.5, 2.38, 13.499], [4.099, 6.191, 19.829], [9.124, 5.811, 12.454], [4.419, 9.216, 12.145], [3.247, 9.368, 16.469], [5.286, 3.259, 12.101], [1.119, 4.683, 15.304], [9.874, 3.548, 11.85], [8.673, 5.1, 18.49], [7.777, 4.487, 14.626], [7.956, 3.057, 16.256]]}, "structure_after_r2SCAN": {"cell_angstrom": [10.5, 10.5, 30.0], "elements": "Si Si O O Si O Si O Si Si O O O O O O Si O O Si O O Si O O O O O Si O O O O Si O O Si Si O O Si O Si Si O O Si Si O O O O O O Si O O O O O O O Si O O Si O Si Si O O Si O O O O O O Hf O Hf O O O Hf O O O O O O O Hf O O Hf O O O Hf O Hf Hf Hf Hf O Hf O Hf Hf O Hf O O O O O Hf O O Hf Hf O O Hf Hf O O O O O O O O O Hf Hf O O O Hf O Hf Hf Ho Ho O Ho Ho O O O Ho O O O O O O Gd Ho O Gd O", "tags": "01010000111000011101111001001111111001100001110001010110001110011110111022211112211121111122122211112122122121122121211221212111121112221121111211111111111111111111", "positions_angstrom": [[4.026, 0.804, 6.433], [0.259, 0.76, 16.392], [7.85, 9.579, 5.587], [4.177, 7.197, 13.866], [6.425, 9.243, 6.345], [7.815, 1.216, 8.801], [9.622, 6.257, 6.262], [5.628, 2.714, 9.081], [4.734, 0.129, 12.51], [2.206, 1.288, 11.004], [1.649, 6.238, 9.394], [0.784, 2.546, 5.742], [5.471, 4.987, 5.794], [0.204, 5.222, 5.562], [9.85, 6.064, 7.881], [7.864, 8.035, 12.219], [7.229, 2.596, 9.34], [1.834, 10.351, 10.17], [6.724, 6.075, 7.854], [7.109, 5.385, 9.209], [10.328, 4.408, 9.954], [3.371, 4.464, 10.513], [7.749, 6.455, 11.87], [9.876, 7.841, 5.916], [8.093, 5.905, 5.753], [5.998, 0.697, 11.641], [2.8, 4.302, 5.682], [1.184, 4.244, 7.755], [3.466, 8.039, 12.692], [7.864, 6.332, 10.25], [3.26, 6.918, 11.48], [2.522, 2.038, 9.587], [6.239, 4.056, 17.691], [4.615, 4.035, 9.428], [5.706, 5.097, 9.974], [3.598, 0.368, 7.967], [8.024, 10.09, 8.711], [2.38, 5.774, 10.753], [5.058, 0.279, 14.067], [4.524, 2.376, 6.277], [1.084, 0.961, 6.046], [5.212, 10.276, 5.961], [9.383, 9.387, 6.157], [9.086, 8.946, 11.572], [7.711, 2.633, 10.927], [9.998, 3.869, 13.828], [1.238, 4.073, 6.143], [2.177, 0.593, 8.756], [4.113, 4.438, 7.934], [7.167, 9.566, 15.925], [6.049, 7.687, 5.946], [1.237, 5.451, 11.909], [2.629, 0.649, 5.565], [8.467, 9.512, 10.162], [8.257, 6.125, 18.928], [6.734, 9.429, 7.947], [9.28, 9.691, 7.762], [1.032, 0.646, 7.633], [7.841, 3.981, 8.776], [0.964, 1.86, 11.856], [0.42, 6.709, 14.039], [10.432, 10.447, 5.464], [4.257, 4.004, 6.377], [9.636, 10.116, 12.512], [6.702, 0.919, 17.758], [0.088, 6.517, 12.502], [10.324, 7.808, 11.515], [0.467, 5.274, 8.775], [6.578, 2.168, 12.079], [0.776, 1.966, 15.482], [3.304, 0.942, 12.144], [6.55, 6.152, 6.26], [5.583, 9.369, 23.406], [8.049, 7.95, 22.063], [3.033, 9.492, 23.519], [1.366, 2.424, 19.866], [4.015, 2.56, 19.844], [0.202, 0.762, 21.473], [2.666, 2.467, 18.321], [10.556, 9.52, 23.562], [9.885, 0.946, 23.209], [3.064, 7.752, 18.654], [0.322, 7.849, 21.503], [6.753, 9.832, 19.823], [9.652, 4.283, 23.076], [5.727, 3.512, 14.69], [9.394, 2.497, 19.33], [1.413, 6.109, 16.486], [4.202, 9.677, 19.574], [9.411, 6.156, 20.086], [3.144, 6.15, 23.447], [8.073, 4.098, 21.892], [5.365, 0.89, 19.419], [0.648, 2.609, 23.356], [8.518, 5.976, 23.537], [6.804, 9.554, 21.836], [0.878, 8.528, 17.619], [5.55, 4.535, 21.479], [3.904, 0.967, 17.852], [2.645, 5.877, 18.0], [5.612, 0.894, 21.6], [4.93, 7.734, 19.405], [4.288, 7.832, 22.957], [1.978, 2.605, 21.83], [7.635, 9.464, 17.872], [2.8, 7.859, 21.543], [1.689, 9.556, 21.913], [6.051, 8.22, 17.844], [4.34, 0.646, 23.21], [10.438, 0.744, 19.361], [9.297, 9.614, 19.386], [9.71, 7.625, 23.114], [0.458, 6.035, 23.418], [5.543, 7.825, 21.34], [2.878, 4.397, 21.602], [9.414, 0.711, 17.331], [5.865, 1.336, 24.218], [5.251, 4.151, 19.486], [6.614, 2.581, 19.727], [8.735, 2.555, 23.918], [7.014, 5.924, 22.019], [10.477, 4.29, 19.415], [8.123, 0.466, 22.488], [0.358, 4.294, 21.452], [4.407, 4.533, 23.111], [5.006, 4.701, 16.144], [1.318, 6.019, 19.639], [4.159, 6.425, 16.736], [8.655, 7.502, 18.138], [3.564, 2.61, 23.28], [1.352, 9.661, 19.85], [0.412, -0.511, 15.405], [1.329, 0.8, 17.73], [5.636, 6.362, 23.393], [2.818, 0.741, 21.688], [1.771, 6.06, 21.848], [7.797, 2.726, 18.017], [3.73, 4.052, 17.746], [6.096, 3.888, 23.898], [1.187, 3.936, 17.833], [2.762, 9.622, 18.048], [6.837, 6.044, 19.725], [10.531, 7.983, 19.292], [6.925, 2.403, 22.978], [5.367, 7.961, 15.692], [6.667, 1.125, 15.267], [6.67, 5.616, 12.679], [1.536, 7.991, 15.482], [4.653, 4.819, 13.067], [6.418, 5.955, 15.476], [2.161, 8.848, 13.271], [3.303, 4.453, 14.781], [0.924, 0.173, 13.433], [7.524, 2.146, 13.389], [4.204, 5.844, 19.555], [9.148, 5.698, 12.352], [4.471, 9.116, 12.012], [3.344, 9.052, 16.259], [5.328, 3.148, 11.968], [1.153, 4.275, 15.238], [9.89, 3.406, 11.756], [8.764, 4.727, 18.206], [7.827, 4.311, 14.5], [8.013, 2.752, 16.062]]}, "notes_on_the_results": {"known_limit": "Where our DFT code holds a lanthanide's 4f shell in the core, it uses pslibrary's PAW files with an added f projector. That projector was set by agreement with VASP, so a repeat in VASP isn't wholly independent. "}, "run_times": ["melt and quench of 2 cells with the learned potential PET-MAD, 64 runs (164 atoms): 2,476 to 5,236 s each on 4 vCPUs (AMD EPYC, Intel Xeon).", "r²SCAN relaxation in VASP, 128 runs (164 atoms): 1,748 to 6,874 s each on 16 vCPUs (AMD EPYC, Intel Xeon).", "HSE06 single point in VASP, 4 runs (164 atoms): 1,313 to 2,103 s each on 16 vCPUs (AMD EPYC, Intel Xeon)."]}